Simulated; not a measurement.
{"formula": "ErCuS2", "space_group": "Pnma", "property": "point defect", "of": {"defect": "Er on Cu's site"}, "method": {"name": "DD-RSH-CAM supercell at one k-point, with the atoms held where r²SCAN left them after a search in PBEsol, and corrected for its size, with the 4f electrons of Er held in the core, as many as Er³⁺ has", "program": "VASP 6.6.1, with our DFT code for the band gap and the permittivities, and pydefect 0.10.1 for the correction", "known_error": "This sort of defect wasn't checked systematically, but donors' levels deeper than 0.1 eV were 0.4 eV from measured ones on average, and anion vacancies' 0.2 eV; any level at which the 4f shell of Er gains or loses an electron is missing, and so is any charge that needs one."}, "notes": ["Charges from +2 to −4 were calculated, in a supercell of 64 atoms whose images lie 10.0 Å apart. There, at one mean-value k-point, away from Γ, VASP relaxed 29 defect structures with PBEsol, and then, with r²SCAN, the best at each charge that the defect held. A relaxation stops, often at its first step in the second functional, once it is predicted to gain under 4 meV more in the first or 8 meV in the second, and that gain is counted. One that runs out of steps may have up to 50 meV left. The size correction (after Kumagai and Oba) uses a static permittivity of 13.3 to 16.1 by axis.", "Each charge's spin was chosen at a k-point that splits degenerate levels, and in PBEsol unless another came close there, so a higher one may be the true one. Only the nearest neighbours are listed, so longer bonds may be left out.", "The remaining notes are on the crystal's structure and ground state.", "Er is calculated as trivalent, with its 4f electrons held in the core, so their moment and levels are left out. Its PAW file is pslibrary's, regenerated with an added f projector that was set by agreement with VASP.", "r²SCAN puts Cu's and Ag's filled d levels too high, so such a compound's gap is typically 0.6 to 1.1 eV too narrow, and can close."], "caution": "Some of these results are doubtful; see the notes after them.", "structure": {"cell": {"a": 13.278, "b": 3.911, "c": 6.214}, "sites": [["Er", "4c", 0.1341, 0.25, 0.0003], ["Cu", "4c", 0.4556, 0.25, 0.1215], ["S", "4c", 0.2956, 0.25, 0.2595], ["S", "4c", 0.4603, 0.25, 0.744]], "relaxed_in": "r²SCAN", "starting_structure": "a measured one from the Crystallography Open Database"}, "values": {"host_band_gap_eV": 3.06, "stable_charges": [2, 1, 0, -1, -2], "transition_levels": [{"charges": "+2/+1", "above_valence_band_eV": 2.35, "below_conduction_band_eV": 0.71}, {"charges": "+1/0", "above_valence_band_eV": 2.6, "below_conduction_band_eV": 0.46}, {"charges": "0/-1", "above_valence_band_eV": 2.9, "below_conduction_band_eV": 0.16}, {"charges": "-1/-2", "above_valence_band_eV": 3.03, "below_conduction_band_eV": 0.02}]}, "ground_state": {"method": "r²SCAN", "program": "our DFT code", "energy_above_hull_meV_per_atom": 0, "magnetic_order_without_4f_moments": "none"}, "notes_on_the_results": {"notes": ["VASP then ran DD-RSH-CAM on seven of the defect's structures and on the perfect cell, with the atoms held. Those are the states that were stable in r²SCAN or might become so, and the hybrid hasn't tested any other charge. The valence-band top is the perfect cell's highest level, moved by r²SCAN's step from its k-point to the true top, and the gap of 3.1 eV is DD-RSH-CAM's by our DFT code. The 4f electrons of Er are held in the core, so any band edge, level or trapping that they would bring is left out. DD-RSH-CAM's share of exact exchange falls from 100% at short range to 14% at long range, which is the inverse of the crystal's electronic permittivity, and is half way between at 0.4 Å. In our tests DD-RSH-CAM gives Cu₂O its measured gap, but makes those of CuCl, CuBr and CuI 0.5 to 0.8 eV too wide.", "As the Fermi level rises through the gap, the defect's charge goes from +2 to +1, then 0, then −1, then −2. (+2/+1) lies 2.35 eV above the valence-band top and 0.71 eV below the conduction-band bottom. (+1/0) lies 2.60 eV above the valence-band top and 0.46 eV below the conduction-band bottom. (0/−1) lies 2.90 eV above the valence-band top and 0.16 eV below the conduction-band bottom. (−1/−2) lies 3.03 eV above the valence-band top and 0.02 eV below the conduction-band bottom.", "Counting from the valence-band top, the study from r²SCAN's energies, in HSE06's gap of 2.7 eV, has (+2/+1) at 1.95 eV; (+1/0) unsettled at 2.41 eV. That puts (+2/+1) 0.70 eV below HSE06's conduction-band bottom. That study's energy at a charge of +1 isn't plain r²SCAN's, whose self-interaction tends to spread a carrier. The trapped electron's energy is taken from its orbital, as calculated in the same structure without that carrier. Not all of that study's levels are settled.", "At a charge of +2, it has 4 S at 2.49 to 2.60 Å and 2 Cu at 3.01 to 3.03 Å, where Cu had 4 S at 2.29 to 2.40 Å and 2 Cu at 2.74 Å, and lies 0.5 Å off the site. At a charge of +1, with one unpaired electron and 46% of the atoms' spin on two Er, it has 4 S at 2.47 to 2.58 Å, where Cu had 4 S at 2.29 to 2.40 Å and 2 Cu at 2.74 Å (of which 2 Cu are now 3.09 Å away), and lies 0.3 Å off the site. At a charge of 0, it has 4 S at 2.47 to 2.61 Å and 1 Cu at 2.98 Å, where Cu had 4 S at 2.29 to 2.40 Å and 2 Cu at 2.74 Å (of which 1 Cu is now 3.01 Å away), and lies 0.3 Å off the site. At a charge of −1, with one unpaired electron and 71% of the atoms' spin on three Er, it has 4 S at 2.51 to 2.63 Å and 2 Cu at 2.97 Å, where Cu had 4 S at 2.29 to 2.40 Å and 2 Cu at 2.74 Å, and lies 0.3 Å off the site. At a charge of −2, with two unpaired electrons and 60% of the atoms' spin on three Er, it has 4 S at 2.53 to 2.62 Å and 2 Cu at 2.97 Å, where Cu had 4 S at 2.29 to 2.40 Å and 2 Cu at 2.74 Å, and lies 0.3 Å off the site.", "With self-interaction taken out, the study in r²SCAN traps an electron 0.70 eV from the conduction-band bottom, at a charge of +1. Methods can differ by half an eV or more on such a carrier, even on one structure.", "That near the conduction-band bottom, and at so high a charge, (−1/−2) may not lie in the gap at all, given the error of the correction for the cell's size.", "In r²SCAN another spin lay about as low at a charge of 0. The hybrid wasn't run with that spin, so such a charge may be more stable than it seems here.", "The charge −1 is stable by only 0.06 eV, which is within this method's error, so it may not be stable at all."]}, "run_times": {"this_property": ["Our DFT code, r²SCAN DFPT permittivity and Born charges with their ground state (16 atoms, 48 k-points, 384-point k-mesh for the field's response in a reduced basis): 4.0 min on 16 vCPUs (AMD EPYC).", "Our DFT code, RPA@r²SCAN dielectric matrix at one q-point with its ground state (16 atoms, 4 k-points, 1,346 empty bands, 150 eV screening cutoff): 2.1 min on 16 vCPUs (Intel Xeon).", "Our DFT code, DD-RSH-CAM single point (16 atoms, 30 k-points): 68 s on 16 vCPUs (AMD EPYC).", "Our DFT code, DD-RSH-CAM's screened stand-in single point with band energies (16 atoms, 30 k-points, bands at 4 k-points): 3.6 min on 16 vCPUs (Intel Xeon).", "Our DFT code, r²SCAN single point (16 atoms, 30 k-points): 10 s on 4 vCPUs (AMD EPYC).", "Our DFT code, HSE06 single point with band energies (16 atoms, 30 k-points, bands at 4 k-points): 2.3 min on 16 vCPUs (AMD EPYC).", "Our DFT code, r²SCAN single point with band energies (16 atoms, 64 k-points, bands at 4 k-points): 19 s on 4 vCPUs (AMD EPYC).", "Our DFT code, r²SCAN DFPT Γ-point phonons, permittivity and Born charges with their ground state (16 atoms, 48 k-points, 384-point k-mesh for the field's response in a reduced basis): 8.5 min on 16 vCPUs (AMD EPYC).", "pydefect, finite-size charge corrections, 43 runs: 1 to 7 s each on 4 vCPUs, summing to 1.7 min.", "Its runs, timed or not, include those on the perfect crystal, and the semilocal search for the defect's structures."]}}